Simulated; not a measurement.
{"formula": "NdRe2", "space_group": "P6_3/mmc", "property": "Bader charges", "method": {"name": "r²SCAN, with Bader's analysis of the density", "program": "our DFT code", "known_error": "In our tests on ten compounds of lanthanides with 4f in the core, our DFT code's charge on the lanthanide was 0.03 to 0.08 e higher than VASP's, and no other element's differed by more."}, "notes": ["Sites are numbered by element in the order of the structure's list, and are given only where an element's atoms differ by 0.05 e or more.", "A Bader charge is not an oxidation state: in a salt it's usually smaller, and in an alloy it also counts how the atoms share the space.", "Our own script averages the atoms' charges, and gives any maximum of the density on a bond between two like atoms of a non-metal or metalloid to those atoms.", "Electrons between the atoms, as in an electride, count as an atom's unless the density has a maximum there.", "The values leave out spin–orbit coupling.", "The remaining notes are on the crystal's structure and ground state.", "Nd is calculated as trivalent, with its 4f electrons held in the core, so their moment and levels are left out. Its PAW file is pslibrary's, regenerated with an added f projector that was set by agreement with VASP.", "The ground state's values with spin–orbit coupling are our DFT code's without it, plus the changes that VASP finds in r²SCAN, since our DFT code can't add it with our PAW files that hold 4f electrons in the core."], "values": {"mean_charges_e": {"Nd": 1.38, "Re": -0.69}, "charges_of_unlike_sites_e": {"Re1": -0.64, "Re2": -0.71}, "mean_basin_volumes_Å3": {"Nd": 17.5, "Re": 20.4}}, "structure": {"cell": {"a": 5.497, "c": 8.908}, "sites": [["Nd", "4f", "1/3", "2/3", 0.0622], ["Re", "2a", 0, 0, 0], ["Re", "6h", 0.8303, 0.6606, 0.25]], "relaxed_in": "r²SCAN", "starting_structure": "a calculated one from the Materials Project"}, "ground_state": {"method": "r²SCAN", "program": "our DFT code", "energy_above_hull_meV_per_atom": 21, "magnetic_order_without_4f_moments": "none"}, "run_times": {"this_property": ["Our DFT code, r²SCAN single point with Bader charges (12 atoms, 486 k-points): 51 s on 4 vCPUs (AMD EPYC)."]}}